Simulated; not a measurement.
{"formula": "Na6HF5", "space_group": "C2/m", "property": "band gap under pressure", "method": {"name": "r²SCAN, from cells of slightly less and more volume with the shape and atoms relaxed, at 0 K", "program": "dft", "known_error": "In our tests of r²SCAN on nine mostly stiff crystals without moments, the gap's dE/d ln V was on average 1.0 eV from the measured one and its dE/dP 7 meV per GPa, though a soft crystal's error per GPa can be many times that."}, "notes": ["The remaining notes are on the crystal's structure and ground state.", "The gap in r²SCAN is typically 20 to 30% too narrow, by our tests."], "values": {"gap_slope_with_pressure_meV_per_GPa": 116, "gap_slope_with_log_volume_eV": -5.53, "least_direct_gap_slope_with_log_volume_eV": -5.56, "hydrostatic_bulk_modulus_GPa": 47.8}, "structure": {"cell": {"a": 5.659, "b": 9.801, "c": 5.659, "beta": 109.49}, "sites": [["Na", "4i", 0.2527, 0, 0.7472], ["Na", "8j", 0.2478, 0.3316, 0.7488], ["H", "2a", 0, 0, 0], ["F", "2d", 0, 0.5, 0.5], ["F", "4g", 0, 0.3334, 0], ["F", "4h", 0, 0.1669, 0.5]], "relaxed_in": "r²SCAN", "starting_structure": "a calculated one from the Alexandria database"}, "ground_state": {"method": "r²SCAN", "program": "dft", "energy_above_hull_meV_per_atom": 3, "band_gap_eV": 6.0, "magnetic_order": "none"}, "notes_on_the_results": {"notes": ["With 2% less and more volume (steps of 0.02 in ln V), and the shape and atoms relaxed, the pressure changes by +1.00 and −0.91 GPa, which is a bulk modulus of 47.8 GPa. Each 1% of volume changes a by 0.34%, b by 0.34% and c by 0.33%, and the angles too.", "The r²SCAN gap changes by +111 meV when squeezed and by −110 meV when stretched, so dE/d ln V is −5.53 eV and dE/dP is 115.8 meV per GPa.", "The least direct gap changes by +111 meV when squeezed and by −111 meV when stretched, so its dE/d ln V is −5.56 eV and its dE/dP is 116.4 meV per GPa."]}, "run_times": {"this_property": ["r²SCAN relaxation in a fixed cell, 7 runs (12 atoms, 256 k-points): from 12 s to 26 s (both of those: 3 steps) on 16 vCPUs (Intel Xeon), summing to 1.9 min.", "r²SCAN single point with band energies, 3 runs (12 atoms, 4×4×4 k-mesh, bands at 75 k-points): 16 to 17 s each on 4 vCPUs (Intel Xeon), summing to 49 s.", "Together these used 34 vCPU-minutes."]}}